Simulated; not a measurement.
{"formula": "Cs3Tl3SrBr8", "space_group": "R-3m", "property": "spin–orbit splittings at the band edges", "method": {"name": "r²SCAN with spin–orbit coupling", "program": "dft", "known_error": "In our tests on 11 semiconductors with no atom heavier than tellurium, r²SCAN's split-off energies were typically 5% under the measured ones (in Carrier and Wei, arXiv:cond-mat/0403409), while its gaps are usually too narrow, and its spin splittings have had only one test against measurement (Sakano et al., arXiv:1205.3005)."}, "notes": ["The bands, and so the gap, were made self-consistent with spin–orbit coupling, with no atom moved.", "The crystal has an inversion, which with time reversal keeps every level twofold, so no band's spins are split.", "Coordinates of k are in the reciprocal axes of the conventional cell.", "The remaining notes are on the crystal's structure and ground state.", "Without spin–orbit coupling, the gap in r²SCAN+rVV10 of a halide of Tl or Pb is typically about 10% too narrow.", "With spin–orbit coupling a gap in r²SCAN+rVV10 is usually too narrow, so it needn't be nearer the real one than the gap without."], "caution": "Some of these results are doubtful; see the notes after them.", "structure": {"cell": {"a": 9.469, "c": 25.001}, "sites": [["Cs", "9d", 0.5, 0, 0.5], ["Tl", "9e", 0.5, 0, 0], ["Sr", "3a", 0, 0, 0], ["Br", "6c", 0, 0, 0.2578], ["Br", "18h", 0.153, 0.847, 0.0695]], "relaxed_in": "r²SCAN+rVV10", "starting_structure": "a calculated one from the Alexandria database"}, "values": {"r²SCAN_gap_without_the_coupling_eV": 3.96, "r²SCAN_gap_with_the_coupling_eV": 3.72, "valence_top_at": "zone-boundary point k = (0.5, 0, 0.5)", "conduction_bottom_at": "zone-boundary point k = (0, 0, 1.5)", "valence_spin_splitting_meV": 0, "valence_spin_splitting_coefficient_α_eV_Å": 0, "conduction_spin_splitting_meV": 0, "conduction_spin_splitting_coefficient_α_eV_Å": 0}, "ground_state": {"method": "r²SCAN+rVV10", "program": "dft", "energy_above_hull_meV_per_atom": 56, "magnetic_order": "none"}, "notes_on_the_results": {"notes": ["Without the coupling, the valence edge at the zone-boundary point k = (0.5, 0, 0.5) has three levels within 155 meV. With it, the second pair of levels there lies 30 meV lower than the first, and the third 160 meV lower. The closest fit to one threefold level has a split-off energy of under 1 meV. That doesn't count as a value, since the fit misses one of the levels by 6.0 meV.", "Without the coupling, the conduction edge isn't a threefold level that lies clear of the other bands, so it gets no split-off energy."]}, "run_times": {"this_property": ["r²SCAN single point, 2 runs (15 atoms): 9 s (16 k-points) and 14 s (4×4×4 k-mesh) on 4 vCPUs (Intel Xeon).", "r²SCAN single point with band energies (15 atoms, 16 k-points, bands at 26 k-points): 8 s on 16 vCPUs (Intel Xeon).", "r²SCAN single point with band energies (15 atoms, 16 k-points, bands at 15 k-points): 18 s on 4 vCPUs (Intel Xeon).", "r²SCAN+SOC single point with band energies (15 atoms, 16 k-points, with a search for the band edges over many further k-points): 20 s on 16 vCPUs (Intel Xeon).", "Together these used 10 vCPU-minutes."]}}